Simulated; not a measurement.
{"material": "amorphous Sb₁₁Ge₁₀Se₇₉", "nominal_atomic_percent": {"Ge": 10.0, "Sb": 11.0, "Se": 79.0}, "how_its_cells_were_made": "A learned potential (a NEP) cooled 6 melts of about 100 atoms (starting temperature 1200 K) at 0.7 K/ps, under 0.3 GPa, and another, PET-MAD, annealed them. VASP, in r²SCAN+rVV10 without spin, then relaxed each glass's atoms and volume at 0 K. The melts were cooled under a load, which was chosen to bring six trial glasses near their measured densities. So fast a quench leaves more disorder than a real glass has, and the composition may really crystallise or unmix.", "cell": "Number 4 of 6. One cell's values scatter about the glass's.", "atoms_in_the_cell": {"Ge": 10, "Sb": 12, "Se": 81}, "structure": {"method": "A learned potential's quench, last relaxed in r²SCAN+rVV10 by our DFT code.", "cubic_cell_side_angstrom": 14.696, "positions_angstrom": {"Ge": [[10.66, 2.05, 9.03], [10.01, 10.68, 4.54], [5.21, 6.6, 1.12], [7.1, 0.62, 3.21], [12.31, 6.32, 1.98], [13.72, 4.18, 14.14], [1.57, 13.06, 1.03], [11.16, 7.34, 13.3], [7.61, 1.12, 14.46], [5.08, 14.54, 5.99]], "Sb": [[6.99, 8.59, 3.44], [8.72, 12.49, 12.72], [6.34, 13.54, 9.49], [2.71, 2.48, 4.54], [0.03, 3.37, 10.76], [13.6, 1.55, 2.65], [9.29, 3.26, 12.43], [14.55, 7.76, 12.71], [3.57, 8.86, 13.61], [0.96, 1.03, 13.66], [2.87, 6.04, 3.78], [13.4, 12.57, 3.61]], "Se": [[0.02, 8.32, 6.03], [13.14, 1.87, 14.19], [3.89, 12.37, 0.57], [12.55, 14.01, 1.67], [6.53, 12.96, 6.97], [14.21, 11.14, 10.34], [6.4, 8.68, 0.93], [9.31, 7.0, 11.61], [1.68, 12.09, 10.16], [0.74, 11.36, 2.45], [12.18, 6.26, 4.36], [5.2, 13.92, 3.7], [0.23, 2.71, 5.37], [14.2, 4.91, 1.63], [11.1, 13.35, 13.22], [0.45, 13.21, 13.63], [12.59, 8.16, 0.59], [10.41, 0.68, 4.36], [7.84, 1.77, 5.17], [3.68, 8.55, 5.86], [11.31, 2.67, 3.58], [5.99, 6.65, 12.53], [10.03, 4.19, 8.21], [13.2, 8.13, 7.83], [6.97, 3.85, 9.18], [9.19, 14.32, 2.56], [6.2, 2.0, 1.48], [5.62, 2.16, 6.02], [8.06, 11.0, 3.25], [3.8, 7.09, 11.69], [0.79, 0.93, 11.04], [2.94, 4.7, 5.97], [12.4, 9.05, 12.09], [3.92, 12.16, 12.98], [9.28, 6.86, 0.13], [9.16, 7.28, 4.15], [12.27, 11.79, 6.86], [2.92, 7.06, 0.69], [14.34, 6.66, 9.23], [9.76, 9.96, 9.36], [1.95, 12.58, 6.42], [12.73, 12.97, 10.27], [5.88, 4.98, 14.22], [6.22, 11.03, 10.24], [5.57, 6.04, 3.44], [12.74, 2.09, 7.84], [3.79, 3.55, 10.89], [9.4, 10.33, 14.0], [5.11, 2.42, 9.34], [1.07, 8.14, 10.4], [2.58, 11.2, 8.2], [2.91, 14.65, 6.98], [8.92, 13.64, 9.82], [4.27, 14.47, 12.14], [6.5, 7.29, 7.97], [9.74, 2.12, 0.02], [13.1, 13.62, 8.02], [14.42, 6.17, 5.11], [2.08, 4.32, 9.46], [7.41, 13.47, 0.09], [11.05, 1.64, 11.31], [11.94, 10.4, 3.2], [4.25, 7.88, 8.11], [7.59, 10.23, 8.5], [6.71, 5.09, 7.2], [10.07, 12.43, 6.13], [12.37, 4.46, 7.69], [11.08, 11.74, 0.3], [10.26, 5.18, 1.42], [14.19, 0.46, 5.0], [5.42, 9.86, 5.12], [10.0, 7.63, 9.47], [7.02, 1.84, 12.3], [12.06, 5.12, 12.73], [2.77, 3.89, 2.32], [1.64, 0.57, 1.87], [1.2, 9.81, 13.53], [1.14, 4.19, 13.04], [3.67, 0.97, 13.94], [9.61, 8.74, 5.91], [9.14, 0.53, 8.04]]}}, "density": {"method": "The volume that VASP's r²SCAN+rVV10 gave after the learned potential's quench.", "known_error": "It was about 4% under the measured density in 32 chalcogenide glasses and films.", "g_per_cm3": 4.49}, "thermal_conductivity": {"method": "Calculated by the harmonic theory of Allen and Feldman, in r²SCAN+rVV10 without spin, by our plane-wave PAW DFT code. That relaxed the cell's atoms again at its volume, to 0.003 eV/Å, and found its force constants by perturbation theory, at 300 eV and Γ. They were interpolated to 4×4×4 wavevectors. The long-ranged forces of the Born charges are left out in this cell, where the filled and empty levels at that k-point, which may be a defect's, lie within 0.5 eV, and the levels there are smeared by 0.05 eV. A mode's diffusivity sums its couplings to the others by the heat flux, and we gave that sum's delta function a Gaussian's standard deviation of 0.35 meV, which is four spacings of the lower half of the modes. The modes have Bose–Einstein statistics, and the structure is frozen at every temperature. Anharmonicity, the long free paths of sound waves, any electrons' heat and a film's interfaces are left out.", "known_error": "It usually reads low, and it failed its check on changes. For about 35 chalcogenide glasses and films at room temperature, it gave a median of about 0.75 of the measured value, and 0.6 to 1.15 for eight in ten. Most bulk selenides read about 0.7, as did Ge₂Sb₂Te₅, the best-measured film, while one laboratory's films and two Te-rich glasses mostly read high. It followed the changes among bulk Ge–Ga–Se glasses, but among like tellurides it did worse than assuming none. Other temperatures are unchecked, and many such glasses soften or crystallise below 600 K.", "at_300_k_w_per_m_k": 0.13, "along_x_y_and_z_at_300_k_w_per_m_k": [0.141, 0.113, 0.136], "by_temperature_w_per_m_k": {"100 K": 0.121, "150 K": 0.126, "200 K": 0.128, "250 K": 0.129, "300 K": 0.13, "400 K": 0.13, "500 K": 0.131, "600 K": 0.131}}, "run_times": ["r²SCAN+rVV10 relaxation, perturbation theory and Allen–Feldman sums in our DFT code (103 atoms): 2,910 s on 16 vCPUs (AMD EPYC)."]}